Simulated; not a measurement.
{"title": "On GaF₃(01-12) with one added GaF₃ unit, one Ga atom takes 2 NH₃", "sort": "ligand addition", "process": "A model of a step in thermal atomic layer etching. Materials and reagents are varied systematically, so this pair needn't be a known or workable etch.", "surface": "GaF₃(01-12) with one added GaF₃ unit. The reacting atom is the added Ga. It starts with 6 F as neighbours, of which 1 F is terminal.", "notation": "Each energy is that of its equation's right side less the left, so it's negative where energy is released. What isn't in square brackets is a gas.", "series": [{"series": "On fluorides and fluorinated surfaces, a metal atom takes 2 NH₃", "what_changes": "the surface", "here": "GaF₃(01-12) with one added GaF₃ unit"}, {"series": "On surfaces of GaF₃, a metal atom takes 2 NH₃", "what_changes": "the face or the site", "here": "GaF₃(01-12) with one added GaF₃ unit"}, {"series": "On GaF₃(01-12) with one added GaF₃ unit, one Ga atom takes 2 of a neutral base", "what_changes": "the ligand", "here": "NH₃"}, {"series": "On GaF₃(01-12) with one added GaF₃ unit, one Ga atom takes one NH₃ after another", "what_changes": "their number", "here": 2}], "method": {"slab": "The slab was cut from the crystal, at r²SCAN+rVV10's lattice, as a stoichiometric and nonpolar one whose ending the learned potential PET-MAD chose. Both its sides were relaxed in r²SCAN+rVV10 before its lowest atoms were held. One formula unit was then put on top, in the lowest place that the potential found, as a model of a rough surface. For this record DFT relaxed all but the 56 held atoms of the slab's 196 (Ga₄₉F₁₄₇), in a periodic cell of 14.21 by 14.21 Å at 86° (2.01 nm²) that is 32.5 Å high.", "dft": "Plane-wave PAW DFT in our DFT code, with a cutoff of 570 eV (around which the plane waves fade out), the Γ point alone, Gaussian smearing of 0.02 eV and a dipole correction. Each gas is one molecule in a box, at the same cutoff. Structures were converged on r²SCAN+rVV10's own forces, to 0.03 eV/Å unless a doubt says otherwise, by our optimiser, in which a learned potential only chooses the next point. Each energy is then a single point with a search for lower electronic states, magnetic ones included. The values in HSE06-D3(BJ), rev-vdW-DF2, RPBE and ωB97M-V are such single points on r²SCAN+rVV10's structures, and not those methods' own minima or saddles. RPBE has no dispersion term, so can put a state that dispersion binds, as it does a large adsorbed molecule, far too high.", "search": "Each changed surface was searched with the potential PET-MAD-S 1.6, learned from r²SCAN without spin, with D3(BJ) added, in 192 to 480 relaxations from random starts, short hot dynamics, ligands placed anew and hops of anions. Only forms in which every ligand is whole and bonded to the reacting atom, and no other metal atom has moved by over 1.6 Å, were counted. Those counts include a deeper search, from new starts and with more moves of anions, for the surface with 2 NH₃ on its Ga atom and the surface without its Ga atom and 3 F. The vacancy was also searched without the limit on moves, which gained 0.1 eV at most. Molecules' shapes and spins were searched with the learned potential OrbMol-v2. DFT relaxed the lowest one or few of each, and its own lowest is given. A lower form may exist.", "crystal": "The bulk crystal is GaF₃ in the space group R-3c, relaxed in r²SCAN+rVV10, with a 5×5×5 mesh of k-points."}, "known_errors": ["This sort of step hasn't been checked against measurements on surfaces.", "A search with twice the effort and another seed led DFT to a form of one of the changed surfaces over 0.1 eV lower in 11 of 46 repeated cases (by up to 1.33 eV). Those repeats were made without any deeper search. On halides, slabs with 1.5 to 2.1 times the atoms changed 12 cases' energies by 0.076 eV on average (2.1% of their mean size), and by at most 0.22. VASP, on the same structures and where it found the same total moments, changed 26 cases' energies by 0.035 eV on average (1.3% of their mean size), and by at most 0.18. A finer k-mesh changed 24 cases' energies by 0.007 eV on average (0.2% of their mean size), and by at most 0.08.", "With two or more ligands on the atom, one search alone can miss a far lower form. ", "Molecules and crystals passed our check of the changes between like cases, against measured or tabulated enthalpies, which include the vibrations that these energies lack. r²SCAN+rVV10's mean errors, with their shares of the enthalpies' mean size, were 0.17 eV (5%) for 19 sublimations of halides, 0.10 eV (9%) for 13 gaseous dimers and adducts, 0.31 eV (33%) for 9 gas reactions that each exchange two to four F for Cl (half of it from InF₃ alone) and 0.33 eV (35%) for 4 reactions that form gaseous acetylacetonates. In the first two groups its values mostly lie above the enthalpies. On r²SCAN+rVV10's structures the four shares were 4, 8, 50 and 52% in HSE06-D3(BJ); 11, 10, 39 and 46% in rev-vdW-DF2; 43, 42, 41 and 53% in RPBE; 4, 5, 35 and 24% in ωB97M-V.", "Energies are electronic ones, extrapolated to no smearing, with no zero-point, thermal or entropy terms and no spin–orbit coupling. They hold for this slab and coverage, and the slab's size wasn't varied for this case.", "These are differences between minima. No barrier was calculated, nor any decomposition of the ligands, and each gas is the one written molecule, though some would condense or form larger ones."], "values": [{"quantity": "energy to take up the last ligand", "definition": "[the surface with 1 NH₃ on its Ga atom] + NH₃ → [the surface with 2 NH₃ on its Ga atom]", "eV": {"r²SCAN+rVV10": -1.76, "HSE06-D3(BJ)": -1.57, "rev-vdW-DF2": -1.57, "RPBE": -0.99, "ωB97M-V": -1.7}, "agreement": "The 4 methods with dispersion agree on the sign, and span 0.19 eV, or 11% of r²SCAN+rVV10's value. RPBE, without dispersion, has the same sign as r²SCAN+rVV10."}, {"quantity": "energy for the atom to leave with its ligands", "definition": "[the surface with 2 NH₃ on its Ga atom] → [the surface without its Ga atom and 3 F] + GaF₃(NH₃)₂", "eV": {"r²SCAN+rVV10": 3.81, "HSE06-D3(BJ)": 3.35, "rev-vdW-DF2": 3.16, "RPBE": 1.6, "ωB97M-V": 3.63}, "agreement": "The 4 methods with dispersion agree on the sign, and span 0.65 eV, or 17% of r²SCAN+rVV10's value. RPBE, without dispersion, has the same sign as r²SCAN+rVV10."}, {"quantity": "energy for the atom to leave as its plain halide", "definition": "[the starting surface] → [the surface without its Ga atom and 3 F] + GaF₃", "eV": {"r²SCAN+rVV10": 3.0, "HSE06-D3(BJ)": 2.49, "rev-vdW-DF2": 2.16, "RPBE": 0.95, "ωB97M-V": 2.8}, "agreement": "The 4 methods with dispersion agree on the sign, and span 0.84 eV, or 28% of r²SCAN+rVV10's value. RPBE, without dispersion, has the same sign as r²SCAN+rVV10."}, {"quantity": "energy of the whole removal from this site", "definition": "[the starting surface] + 2 NH₃ → [the surface without its Ga atom and 3 F] + GaF₃(NH₃)₂", "eV": {"r²SCAN+rVV10": 0.25, "HSE06-D3(BJ)": -0.09, "rev-vdW-DF2": -0.26, "RPBE": -0.98, "ωB97M-V": 0.19}, "agreement": "The 4 methods with dispersion disagree on the sign, and span 0.51 eV, at least twice the size of r²SCAN+rVV10's value. RPBE, without dispersion, has the opposite sign to r²SCAN+rVV10."}, {"quantity": "energy of the whole removal from the bulk crystal", "definition": "[one Ga atom's share of the bulk crystal] + 2 NH₃ → GaF₃(NH₃)₂", "eV": {"r²SCAN+rVV10": 0.18, "HSE06-D3(BJ)": -0.04, "rev-vdW-DF2": -0.2, "RPBE": -0.79, "ωB97M-V": 0.14}, "agreement": "The 4 methods with dispersion disagree on the sign, and span 0.38 eV, at least twice the size of r²SCAN+rVV10's value. RPBE, without dispersion, has the opposite sign to r²SCAN+rVV10."}], "notes": ["In the search for the surface with 2 NH₃ on its Ga atom, the learned potential met a form 0.15 eV below its own lowest, in which a ligand was no longer bonded to the reacting atom, and which DFT didn't calculate. That form was passed over, so the state may be metastable."], "states": {"about": "All of these are r²SCAN+rVV10's, unless a key names another method. An atom's number is its place in the cell, and a bonded neighbour is any atom within about 1.3 times the sum of the covalent radii. A slab's gap and edges are those of the whole thin slab at its k-points, surface states and underside included, so they aren't the material's own. Where a molecule has no bound empty level, its LUMO is a state of its box. The dipole is the whole cell's, and is positive where its positive end is on top. Numbers differ from state to state. Positions are those of the reacting atom, its ligands and their bonded neighbours, or of the atoms around a vacancy, with the vacuum along +z.", "each": [{"state": "the starting surface", "formula": "Ga₄₉F₁₄₇", "bonded_neighbours_Å": {"Ga193": "F195 1.72, F194 1.91, F196 1.93, F177 1.97, F184 1.98, F172 2.29"}, "bonds_that_tie_it_to_the_surface_Å": {"Ga193": [1.91, 1.93, 1.97, 1.98, 2.29]}, "bader_charges_e": {"Ga193": 2.18}, "gap_eV": {"r²SCAN+rVV10": 4.47, "HSE06-D3(BJ)": 6.02}, "band_edges_from_the_vacuum_eV": {"r²SCAN+rVV10": {"highest_filled": -10.18, "lowest_empty": -5.71}, "HSE06-D3(BJ)": {"highest_filled": -11.37, "lowest_empty": -5.35}}, "dipole_e_Å": 0.08, "positions_Å": "F172 0.56 9.53 14.96; F177 -1.67 8.30 16.71; F184 1.10 10.98 16.79; Ga193 -0.15 9.48 17.13; F194 -1.40 10.79 16.54; F195 -0.20 9.50 18.85; F196 1.08 8.05 16.71"}, {"state": "the surface with 1 NH₃ on its Ga atom", "formula": "Ga₄₉NH₃F₁₄₇", "other_starts_relaxed_by_dft_lie_higher_by_eV": [0.19, 0.19, 0.26], "bonded_neighbours_Å": {"Ga193": "F195 1.72, F194 1.82, F184 1.85, N197 1.91"}, "bonds_that_tie_it_to_the_surface_Å": {"Ga193": [1.82, 1.85]}, "ligands'_bonds_to_metal_atoms_Å": ["NH₃: N197–Ga193 1.91"], "rise_from_its_starting_place_Å": 0.68, "bader_charges_e": {"Ga193": 2.05, "N197": -1.25, "sum over the ligands": 0.25}, "gap_eV": {"r²SCAN+rVV10": 4.42, "HSE06-D3(BJ)": 5.95}, "dipole_e_Å": 0.94}, {"state": "the surface with 2 NH₃ on its Ga atom", "formula": "Ga₄₉N₂H₆F₁₄₇", "other_starts_relaxed_by_dft_lie_higher_by_eV": [0.09, 0.2, 0.21], "bonded_neighbours_Å": {"Ga193": "F195 1.75, F194 1.96, F184 1.96, N197 1.98, N201 2.04"}, "bonds_that_tie_it_to_the_surface_Å": {"Ga193": [1.96, 1.96]}, "ligands'_bonds_to_metal_atoms_Å": ["NH₃: N197–Ga193 1.98", "NH₃: N201–Ga193 2.04"], "rise_from_its_starting_place_Å": 0.58, "bader_charges_e": {"Ga193": 2.04, "N197": -1.22, "N201": -1.16, "sum over the ligands": 0.39}, "gap_eV": {"r²SCAN+rVV10": 4.47, "HSE06-D3(BJ)": 6.02}, "band_edges_from_the_vacuum_eV": {"r²SCAN+rVV10": {"highest_filled": -9.16, "lowest_empty": -4.69}, "HSE06-D3(BJ)": {"highest_filled": -10.34, "lowest_empty": -4.32}}, "dipole_e_Å": 1.21, "positions_Å": "F184 1.12 11.80 16.64; Ga193 0.29 10.38 17.71; F194 -1.25 10.80 16.58; F195 -0.07 11.24 19.18; N197 -0.44 8.57 18.02; H198 -1.37 8.44 17.57; H199 0.19 7.84 17.65; H200 -0.56 8.43 19.02; N201 2.21 9.82 18.07; H202 2.85 10.60 17.95; H203 2.56 9.05 17.49; H204 2.31 9.52 19.04"}, {"state": "NH₃", "formula": "NH₃", "bader_charges_e": {"N1": -1.05}}, {"state": "the surface without its Ga atom and 3 F", "formula": "Ga₄₈F₁₄₄", "other_starts_relaxed_by_dft_lie_higher_by_eV": [0.28, 0.46], "bonded_neighbours_Å": {"F172": "Ga44 1.84, Ga48 1.94", "F184": "Ga48 1.74", "F177": "Ga15 1.74", "Ga44": "F173 1.83, F96 1.84, F172 1.84, F171 1.85, F175 1.85", "Ga29": "F78 1.83, F135 1.84, F116 1.84, F77 1.85, F97 1.85"}, "gap_eV": {"r²SCAN+rVV10": 4.49, "HSE06-D3(BJ)": 6.03}, "dipole_e_Å": 0.01, "positions_Å": "Ga29 -2.14 11.32 14.68; Ga44 1.17 7.77 14.68; F172 1.01 9.45 15.44; F177 -2.69 8.33 16.70; F184 1.10 11.87 16.70"}, {"state": "GaF₃(NH₃)₂", "formula": "GaN₂H₆F₃", "bonded_neighbours_Å": {"Ga1": "F3 1.79, F4 1.79, F2 1.79, N5 2.10, N9 2.10"}, "bader_charges_e": {"Ga1": 2.06, "F2": -0.78, "F3": -0.78, "F4": -0.78, "N5": -1.11, "N9": -1.11}, "homo_lumo_gap_eV": {"r²SCAN+rVV10": 7.09, "HSE06-D3(BJ)": 7.89}, "positions_Å": "Ga1 7.95 8.64 8.62; F2 7.84 7.42 7.31; F3 6.47 9.16 9.49; F4 9.53 9.34 9.06; N5 7.66 10.17 7.22; H6 8.46 10.79 7.22; H7 6.83 10.70 7.45; H8 7.56 9.77 6.29; N9 8.23 7.10 10.02; H10 7.48 7.12 10.71; H11 9.12 7.23 10.49; H12 8.23 6.21 9.55"}, {"state": "GaF₃", "formula": "GaF₃", "bonded_neighbours_Å": {"Ga1": "F4 1.72, F2 1.72, F3 1.72"}, "bader_charges_e": {"Ga1": 2.07, "F4": -0.69}}]}, "run_times": ["r²SCAN+rVV10 relaxation in our DFT code, with the learned potential PET-MAD choosing the steps, 15 runs (192 to 204 atoms): 109 to 456 s each on 16 vCPUs (AMD EPYC, Intel Xeon).", "r²SCAN+rVV10 single point in our DFT code, with a search for lower electronic states, 15 runs (192 to 204 atoms): 132 to 637 s each on 16 vCPUs (AMD EPYC, AMD EPYC 9755, Intel Xeon, Intel Xeon 6975P-C).", "search for low forms with the learned potential PET-MAD and D3(BJ), 8 runs (192 to 204 atoms): 2,527 to 5,739 s each on 16 vCPUs (AMD EPYC, Intel Xeon).", "rev-vdW-DF2 single point in our DFT code, with a search for lower electronic states, 5 runs (192 to 204 atoms): 103 to 179 s each on 16 vCPUs (AMD EPYC, Intel Xeon).", "RPBE single point in our DFT code, with a search for lower electronic states, 5 runs (192 to 204 atoms): 83 to 146 s each on 16 vCPUs (AMD EPYC, Intel Xeon).", "HSE06-D3(BJ) single point in our DFT code, with a search for lower electronic states, 3 runs (192 to 196 atoms): 747 to 936 s each on 16 vCPUs (Intel Xeon).", "a run of our DFT code that needed more memory, 3 runs (192 to 196 atoms): 757 to 2,303 s each on 16 vCPUs (AMD EPYC, Intel Xeon).", "ωB97M-V single point in our DFT code, with a search for lower electronic states, 3 runs (192 to 196 atoms): 1,040 to 5,273 s each on 32 vCPUs (AMD EPYC, Intel Xeon).", "HSE06-D3(BJ) single point in our DFT code, with a search for lower electronic states, 2 runs (200 to 204 atoms): 25 s each on one H100.", "ωB97M-V single point in our DFT code, with a search for lower electronic states, 2 runs (200 to 204 atoms): 78 to 82 s each on one H100.", "search for a molecule's low forms with the learned potential OrbMol-v2, 3 runs (4 to 12 atoms): 16 to 38 s each on 8 vCPUs (AMD EPYC).", "r²SCAN+rVV10 relaxation of a molecule in our DFT code, with the learned potential OrbMol-v2 choosing the steps, 3 runs (4 to 12 atoms): 15 to 21 s each on 16 vCPUs (AMD EPYC).", "r²SCAN+rVV10 single point of a molecule in our DFT code, with a search for lower electronic states, 3 runs (4 to 12 atoms): 29 to 103 s each on 8 vCPUs (AMD EPYC, Intel Xeon).", "rev-vdW-DF2 single point of a molecule in our DFT code, with a search for lower electronic states, 3 runs (4 to 12 atoms): 20 to 109 s each on 8 vCPUs (AMD EPYC, Intel Xeon).", "RPBE single point of a molecule in our DFT code, with a search for lower electronic states, 3 runs (4 to 12 atoms): 10 to 40 s each on 8 vCPUs (AMD EPYC, Intel Xeon).", "HSE06-D3(BJ) single point of a molecule in our DFT code, with a search for lower electronic states, 2 runs (4 atoms): 23 s each on 8 vCPUs (AMD EPYC).", "ωB97M-V single point of a molecule in our DFT code, with a search for lower electronic states, 2 runs (4 atoms): 61 to 68 s each on 8 vCPUs (AMD EPYC).", "HSE06-D3(BJ) single point of a molecule in our DFT code, with a search for lower electronic states (12 atoms): 31 s on 16 vCPUs (AMD EPYC).", "ωB97M-V single point of a molecule in our DFT code, with a search for lower electronic states (12 atoms): 71 s on 16 vCPUs (AMD EPYC).", "r²SCAN+rVV10 single point of the bulk crystal in our DFT code, with a search for lower electronic states (8 atoms): 5 s on 16 vCPUs (AMD EPYC).", "rev-vdW-DF2 single point of the bulk crystal in our DFT code, with a search for lower electronic states (8 atoms): 5 s on 16 vCPUs (AMD EPYC).", "RPBE single point of the bulk crystal in our DFT code, with a search for lower electronic states (8 atoms): 4 s on 16 vCPUs (AMD EPYC).", "HSE06-D3(BJ) single point of the bulk crystal in our DFT code, with a search for lower electronic states (8 atoms): 56 s on 16 vCPUs (AMD EPYC).", "ωB97M-V single point of the bulk crystal in our DFT code, with a search for lower electronic states (8 atoms): 18 s on one H200."]}